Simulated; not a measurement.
{"formula": "Be2MnF6", "space_group": "C2/c", "property": "band gap", "method": {"name": "HSE06, without phonons or spin–orbit coupling", "program": "dft"}, "notes": ["The least direct gap is taken within one spin.", "Excitations within a partly filled d shell can absorb light far below this gap.", "Coordinates of k are in the reciprocal axes of the conventional cell.", "The remaining notes are on the crystal's structure and ground state.", "r²SCAN+U can choose the wrong magnetic order, or give one to a crystal that really has none."], "caution": "The crystal's structure or ground state is in some doubt; see the notes after the results.", "values": {"band_gap_eV": 6.17, "gap_type": "indirect", "valence_top_at": "zone-boundary point k = (1, 0, −0.5)", "conduction_bottom_at": "Γ", "least_direct_gap_eV": 6.39, "least_direct_gap_at": "Γ", "sizes_of_the_largest_moments_within_atomic_spheres_μB": {"Mn": 4.2}}, "structure": {"cell": {"a": 9.709, "b": 9.009, "c": 5.148, "beta": 108.54}, "sites": [["Be", "8f", 0.2021, 0.0791, 0.2297], ["Mn", "4e", 0, 0.3782, 0.25], ["F", "8f", 0.1263, 0.4338, 0.6612], ["F", "8f", 0.1474, 0.0072, 0.4554], ["F", "8f", 0.1535, 0.2404, 0.1927]], "relaxed_in": "r²SCAN+U (U = 1.7 eV on Mn)", "starting_structure": "a calculated one from the Alexandria database"}, "ground_state": {"method": "r²SCAN+U", "program": "dft", "energy_above_hull_meV_per_atom": 18, "band_gap_eV": 4.92, "magnetic_order": "ferromagnetic", "kind_of_order_is_decided_in_this_method": false}, "notes_on_the_results": {"notes": ["Both edges belong to the majority spin.", "The remaining notes are on the crystal's structure and ground state.", "The magnetic order is undecided, since the lowest states are too close to rank with confidence.", "The gap depends on the order: in r²SCAN+U and on the same k-points, another state, with opposed spins and no net moment, has a gap that is 0.35 eV wider."], "on_the_method": {"known_error": "We have no test on such salts of divalent manganese, and in our tests on ten ionic halides without moments, to which it gave 4 to 6 eV, HSE06 was 1.1 to 2.6 eV narrower than the measured band gap."}}, "run_times": {"this_property": ["HSE06 single point with band energies (18 atoms, 24 k-points, bands at 3 k-points, spin-polarised): 33 s on 16 vCPUs (Intel Xeon)."]}}